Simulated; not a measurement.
{"formula": "LaCuHf2N4", "space_group": "Cmcm", "property": "point defect", "of": {"defect": "N vacancy", "site": ["N", "4c", 0, 0.4417, 0.25]}, "method": {"name": "r²SCAN supercell at one k-point, searched from several starting structures in PBEsol, relaxed in VASP, given its energies by single points in our DFT code, corrected for its size, and set against HSE06's band edges", "program": "VASP 6.6.1 for the supercells' structures, with our DFT code for their energies, our DFT code for the band edges and the permittivity, and pydefect 0.10.1 for the correction", "known_error": "Seven anion vacancies' levels were 0.6 eV from measured ones on average; formation energies were 0.5 eV off for Schottky and Frenkel pairs, nearly all in halides, and a like calculation of neutral oxygen vacancies was 0.8 eV off. All those tests but the oxygen vacancies' had VASP's energies for the supercells, and not our DFT code's. The cells weren't relaxed again in our DFT code, which would usually change the energies only slightly."}, "caution": "Some of these results are doubtful; see the notes after them.", "values": {"host_band_gap_eV": 1.01, "stable_charges": [1, 0], "further_charges_may_be_stable": true, "transition_levels": [{"charges": "+1/0", "above_valence_band_eV": 1.0, "below_conduction_band_eV": 0.0, "kind": "shallow donor"}], "formation_energy_with_fermi_level_at_valence_band_top_eV": {"+3": 1.06, "+2": 0.8, "+1": 0.58, "0": 1.58}, "formation_energy_with_fermi_level_in_mid_gap_eV": 1.08, "growth_for_these_energies": {"chemical_potentials_from_elements_at_0_K_eV": {"N": -0.08}, "in_equilibrium_with": ["the phases into which the crystal would decompose, in its place", "solid LaN₂ from OQMD", "solid LaN from our own calculations"]}}, "structure": {"cell": {"a": 3.302, "b": 10.955, "c": 11.208}, "sites": [["La", "4c", 0, 0.1028, 0.25], ["Cu", "4c", 0, 0.8375, 0.25], ["Hf", "8f", 0, 0.3657, 0.0556], ["N", "4a", 0, 0, 0], ["N", "4c", 0, 0.4417, 0.25], ["N", "8f", 0, 0.2634, 0.6051]], "relaxed_in": "r²SCAN", "starting_structure": "a calculated one from the Alexandria database"}, "ground_state": {"method": "r²SCAN", "program": "our DFT code", "energy_above_hull_meV_per_atom": 38, "magnetic_order": "none"}, "notes_on_the_results": {"notes": ["Charges from +3 to +1 were calculated, in a supercell of 80 atoms whose images lie 9.9 Å apart. There, at one mean-value k-point, away from Γ, VASP relaxed eight defect structures with PBEsol, and then, with r²SCAN, the best at each charge that the defect held. A relaxation stops, often at its first step in the second functional, once it is predicted to gain under 4 meV more in the first or 8 meV in the second, and that gain is counted. One that runs out of steps may have up to 50 meV left. The size correction (after Kumagai and Oba) uses a static permittivity of 37 to 90 by axis, from our DFT code's perturbation theory with r²SCAN. That functional gives this crystal a direct gap of only 0.50 eV, so the permittivity is a rough one, from a coarse k-mesh that avoids the points of high symmetry. Of three sites it is on the one that is lowest at a charge of +3, by 0.56 and 1.18 eV in PBEsol. Its other charges were started only there, and on another site its levels may differ.", "Aligned by the mean electrostatic potential, HSE06's valence-band top lies 0.56 eV below r²SCAN's, and its conduction-band bottom level with r²SCAN's, whose gap is 0.45 eV with the supercell's settings. These values leave out spin–orbit coupling, which hardly changes the ground state's gap. Unless it is said below, a deep level stays put while those edges move, so its depth changes by that edge's shift.", "The formation energies and levels are from single points in our DFT code with r²SCAN, at the same k-point, on the structures that VASP relaxed: the perfect cell's and the defect's at charges of +3, +2 and +1. The elements' energies are our DFT code's too, as the chemical potentials are. The structures, the spins, the orbitals that decide which states count and the band masses are VASP's. So are r²SCAN's own gap and band edges above.", "The level (+1/0) is shallow: no supercell had that charge, and a hydrogen-like model with a calculated band mass of 0.78 free-electron masses binds it by under 0.01 eV.", "At a charge of +1, its 2 nearest Cu (at first 2.01 Å away) move about 0.4 Å inwards, its 2 nearest Hf (at first 2.33 Å away) move about 0.15 Å outwards, and its 2 nearest La (at first 2.42 Å away) move about 0.05 Å outwards.", "By these energies the crystal can't form from N₂ at 1000 K and 1 bar (−1.03 eV for N), so, of the growths that its competing phases allow, the one that needs the least of that gas is taken, whether or not it is the best. These energies put the crystal 38 meV per atom above its competing phases of other formulas, so it is taken as level with them, which narrows the chemical potentials' range or fixes them.", "No run was made at a charge of 0, so a deeper state there isn't ruled out. No run was made at a negative charge, since the search stops where PBEsol shows no level of the defect's own for more electrons, so such a state isn't ruled out.", "At a charge of +3 and +2, where it isn't stable, the last carriers may be the band's own, which only so small a cell holds near the defect.", "The remaining notes are on the crystal's structure and ground state.", "In r²SCAN, a gap as narrow as this crystal's is often half the real one, or less."]}, "run_times": {"this_property": ["Our DFT code, r²SCAN single point (16 atoms, 48 k-points): 12 s on 4 vCPUs (AMD EPYC).", "Our DFT code, HSE06 single point with band energies (16 atoms, 96 k-points, bands at 2 k-points): 3.9 min on 16 vCPUs (AMD EPYC).", "Our DFT code, r²SCAN single point with band energies (16 atoms, 96 k-points, bands at 4 k-points): 17 s on 4 vCPUs (AMD EPYC).", "Our DFT code, r²SCAN DFPT permittivity and Born charges with their ground state (16 atoms, 40 k-points): 3.6 min on 16 vCPUs (AMD EPYC).", "Our DFT code, r²SCAN DFPT Γ-point phonons with their ground state (16 atoms, 40 k-points): 23 min on 16 vCPUs (AMD EPYC).", "pydefect, finite-size charge corrections, 11 runs: 2 to 3 s each on 4 vCPUs, summing to 26 s.", "Our DFT code, r²SCAN single point, 4 runs (1 k-point): from 94 s (80 atoms) to 3.5 min (79 atoms, spin-polarised, charged cell) on 4 vCPUs (Intel Xeon), summing to 8.6 min.", "Its runs, timed or not, include those on the perfect crystal, and any on an element, but not those behind its hull of competing phases."]}}